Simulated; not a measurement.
{"formula": "SrN2I2", "space_group": "C2/m", "property": "spin–orbit splittings at the band edges", "method": {"name": "r²SCAN with spin–orbit coupling", "program": "dft", "known_error": "In our tests on 11 semiconductors with no atom heavier than tellurium, r²SCAN's split-off energies were typically 5% under the measured ones (in Carrier and Wei, arXiv:cond-mat/0403409), while its gaps are usually too narrow, and its spin splittings have had only one test against measurement (Sakano et al., arXiv:1205.3005)."}, "notes": ["The bands, and so the gap, were made self-consistent with spin–orbit coupling, with no atom moved.", "The crystal has an inversion, which with time reversal keeps every level twofold, so no band's spins are split.", "Coordinates of k are in the reciprocal axes of the conventional cell.", "The remaining notes are on the crystal's structure and ground state.", "The gap in r²SCAN+rVV10 is typically 20 to 30% too narrow, by our tests.", "With spin–orbit coupling a gap in r²SCAN+rVV10 is usually too narrow, so it needn't be nearer the real one than the gap without."], "caution": "The crystal's structure or ground state is in some doubt; see the notes after the results.", "values": {"r²SCAN_gap_without_the_coupling_eV": 4.62, "r²SCAN_gap_with_the_coupling_eV": 4.3, "valence_top_at": "Γ", "conduction_bottom_at": "zone-boundary point k = (0.5, 0.5, 0)", "valence_spin_splitting_meV": 0, "valence_spin_splitting_coefficient_α_eV_Å": 0, "conduction_spin_splitting_meV": 0, "conduction_spin_splitting_coefficient_α_eV_Å": 0}, "structure": {"cell": {"a": 8.139, "b": 4.738, "c": 9.782, "beta": 91.68}, "sites": [["Sr", "2a", 0, 0, 0], ["N", "4i", -0.0666, 0, 0.4903], ["I", "4i", 0.3408, 0, 0.1866]], "relaxed_in": "r²SCAN+rVV10", "starting_structure": "a calculated one from the Alexandria database"}, "ground_state": {"method": "r²SCAN+rVV10", "program": "dft", "energy_above_hull_meV_per_atom": 24, "magnetic_order": "none"}, "notes_on_the_results": {"notes": ["Without the coupling, the valence edge at Γ has three levels within 140 meV. With it, the second pair of levels there lies 100 meV lower than the first, and the third 687 meV lower. The closest fit to one threefold level has a split-off energy of 628 meV. That doesn't count as a value, since without the coupling another level lies 579 meV lower, and the coupling here may be strong enough to mingle the two.", "Without the coupling, the conduction edge isn't a threefold level that lies clear of the other bands, so it gets no split-off energy.", "The remaining notes are on the crystal's structure and ground state.", "The crystal's relaxation moved far from the starting structure."]}, "run_times": {"this_property": ["r²SCAN single point, 2 runs (5 atoms): 7 s (50 k-points) and 13 s (192 k-points) on 4 vCPUs (Intel Xeon).", "r²SCAN single point with band energies, 2 runs (5 atoms, 50 k-points): 16 s (bands at 37 k-points) and 26 s (bands at 103 k-points) on 4 vCPUs (Intel Xeon).", "r²SCAN+SOC single point with band energies (5 atoms, 50 k-points, with a search for the band edges over many further k-points): 11 s on 16 vCPUs (Intel Xeon).", "Together these used 7.1 vCPU-minutes."]}}